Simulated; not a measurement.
{"formula": "Ag5IO6", "space_group": "R-3c", "property": "an insulator's gap by GW with its levels iterated, and r²SCAN's screening held", "method": {"name": "evGW₀, starting from the crystal as relaxed in r²SCAN", "program": "VASP 6.6.1; our DFT code", "as_run": ["evGW₀, by VASP on top of our DFT code's G₀W₀, on the structure that r²SCAN relaxed in our DFT code, without spin–orbit coupling or phonons. The levels in G are iterated, while the orbitals and the screening stay r²SCAN's."], "by_quantity": ["band gap, least direct gap: evGW₀"], "in_general": "The quasiparticle levels are put back into the Green's function until they reproduce themselves, while the orbitals and the screening stay r²SCAN's. That suits s and p semiconductors, and fails where r²SCAN's bands are poor. Spin–orbit coupling and phonons are left out. On nine simple solids it missed measured gaps, with phonons' effect removed, by 0.1 eV on average and 0.4 at worst. Our DFT code calculates the first step and VASP the further cycles. Our own scripts extrapolate the first step in plane waves and k-points, add the cycles' change, and interpolate onto denser bands."}, "notes": ["evGW₀, by VASP on top of our DFT code's G₀W₀, on the structure that r²SCAN relaxed in our DFT code, without spin–orbit coupling or phonons. The levels in G are iterated, while the orbitals and the screening stay r²SCAN's."], "structure": {"cell": {"a": 5.9, "c": 32.557}, "sites": [["Ag", "12c", 0, 0, 0.1486], ["Ag", "18e", 0.2962, 0, 0.25], ["I", "6b", 0, 0, 0], ["O", "36f", 0.051, 0.2873, 0.4666]], "relaxed_in": "r²SCAN", "starting_structure": "a measured one from the Crystallography Open Database"}, "values": {"band_gap_by_evGW₀_in_eV": 1.28, "least_direct_gap_by_evGW₀_in_eV": 1.31}, "notes_on_the_results": {"notes": ["Band gap by evGW₀: 1.28 eV, indirect, from the zone-boundary point k = (0, 0.5, 1) to Γ. The least direct gap is 1.31 eV, at Γ. Other k-points, in another valley or along a flat band, lie so near an edge in energy that whether the gap is direct is too close to tell. Taken at face value, the valence band is about as high at a point near k = (0.01, 0.33, 0.09) as at the zone-boundary point k = (0, 0.5, 1). Here k is in the reciprocal axes of the conventional cell.", "Between the two edge states r²SCAN gives a gap of 0.31 eV, one step of GW from it gives 1.13 and evGW₀ gives 1.28.", "One step keeps only the share Z of the correction, 0.73 at the top and 0.76 at the bottom, and iterating the levels restores part of the rest.", "Convergence: the first step is our DFT code's, extrapolated in its k-mesh and basis, with a remainder that is fitted to higher cutoffs in small cells. What the cycles add to it is VASP's, on 4 k-points with the screening cut off at 100 eV. The numerical error is about ±0.09 eV, its largest part from the first step's extrapolations."], "on_the_method": {"caveats": ["The numerical error is about ±0.09 eV, its largest part from the first step's extrapolations."], "uncertainty_of_the_calculation": {"band gap": "0.09 eV"}}}, "run_times": {"this_calculation": ["Our DFT code, G₀W₀@r²SCAN quasiparticle energies with their ground state, 2 runs (24 atoms, 4 k-points): 53 s (891 bands, 100 eV screening cutoff) and 96 s (947 bands, 105 eV screening cutoff) on 4 vCPUs (Intel Xeon).", "Our DFT code, G₀W₀@r²SCAN quasiparticle energies with their ground state, 2 runs (24 atoms): 29 s (25 k-points, 891 bands, 100 eV screening cutoff) and 40 s (4 k-points, 1,722 bands, 165 eV screening cutoff) on 16 vCPUs (Intel Xeon).", "Our DFT code, G₀W₀@r²SCAN quasiparticle energies with their ground state (24 atoms, 4 k-points, 3,262 bands, 260 eV screening cutoff): 56 s on 60 vCPUs (AMD EPYC).", "Our DFT code, r²SCAN single point with band energies, 3 runs (24 atoms): from 11 s (81 k-points, bands at 4 k-points) to 37 s (49 k-points, bands at 9 k-points) on 4 vCPUs, summing to 61 s.", "Our DFT code, r²SCAN+SOC single point with band energies, 2 runs (24 atoms, 49 k-points): 15 s (bands at 9 k-points) and 55 s (with a search for the band edges over many further k-points) on 16 vCPUs."]}}